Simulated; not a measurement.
{"formula": "FeCr2S4", "space_group": "Fd-3m", "property": "electric field gradients and quadrupole couplings", "method": {"name": "r²SCAN", "program": "dft", "known_error": "In our tests on 74 crystals, none a known magnet or with a U, 83 quadrupole couplings lay typically 10% from the measured ones, but small ones can be far off, and in four salts with nearly degenerate d orbitals Fe's Mössbauer splittings were mostly 1.6 to 3 times too large."}, "notes": ["The gradients are for atoms at rest. Vzz is the tensor's principal value of largest size. A coupling is the size of eQVzz/h, for the isotope's tabulated quadrupole moment Q (Stone, IAEA, INDC(NDS)-0833, 2021).", "The gradients are those of the magnetic state, whose order, uneven filling of the orbitals or slight distortion can give a site a gradient or an asymmetry that the structure's symmetry forbids. Where it makes a site's atoms differ, the largest is given. An NQR line leaves out the hyperfine field of that order, which would split it.", "The remaining notes are on the crystal's structure and ground state.", "r²SCAN's large moments can open a gap in a chalcogenide or pnictide of Fe, Co or Ni that is really a metal, as FeSe is, though a real gap may also be over twice as wide.", "r²SCAN can choose the wrong magnetic order, or give one to a crystal that really has none."], "structure": {"origin_choice": 2, "cell": {"a": 9.972}, "sites": [["Fe", "8a", 0.125, 0.125, 0.125], ["Cr", "16d", 0.5, 0.5, 0.5], ["S", "32e", 0.2589, 0.2589, 0.2589]], "relaxed_in": "r²SCAN", "starting_structure": "a measured one from the Crystallography Open Database"}, "values": {"sites": {"Fe": {"Vzz_1e21_V_per_m2": 14.1, "asymmetry": 0.17}, "Cr": {"Vzz_1e21_V_per_m2": -0.75, "asymmetry": 0.08, "isotope": "53Cr", "quadrupole_coupling_size_MHz": 2.73, "highest_NQR_line_MHz": 1.36}, "S": {"Vzz_1e21_V_per_m2": 1.08, "asymmetry": 0.29, "Vzz_axis": "towards a neighbouring Fe", "isotope": "33S", "quadrupole_coupling_size_MHz": 1.81, "highest_NQR_line_MHz": 0.918}}}, "ground_state": {"method": "r²SCAN", "program": "dft", "energy_above_hull_meV_per_atom": null, "magnetic_order": "ferrimagnetic"}, "notes_on_the_results": {"notes": ["By Löwdin's projections, S's p orbital along the axis of Vzz holds 1.60 electrons, and the two across it 1.60 each on average. These counts move charge from anions to cations, so they compare only between sites with like neighbours, and to about 0.03 electron. In our tests an imbalance of under 0.2 electron followed the gradient poorly.", "The remaining notes are on the crystal's structure and ground state.", "The d electrons can settle in several states here, and a plain start needn't reach the lowest. So after a first relaxation and search of the magnetic orders, the DFT code searched for it, on coarse settings and with no symmetry imposed. The r²SCAN structure and order were then found again, starting from that search's orbitals, which may have less symmetry than the structure that is given. A lower state may still exist, as in a larger cell. The crystal isn't compared with competing phases, since their orbitals weren't searched in that way."]}, "run_times": {"this_property": ["r²SCAN single point with electric field gradients (14 atoms, 200 k-points, spin-polarised): 83 s on 4 vCPUs (Intel Xeon).", "r²SCAN single point (14 atoms, 200 k-points, spin-polarised): 7.2 min on 4 vCPUs (Intel Xeon).", "Together these used 34 vCPU-minutes."]}}